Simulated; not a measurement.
{"formula": "CdC2O2N2H6I2", "space_group": "P-1", "property": "electric field gradients and quadrupole couplings", "method": {"name": "r²SCAN+rVV10", "program": "dft", "known_error": "In our tests on 74 crystals, 83 quadrupole couplings of various elements lay typically 10% from the measured ones, and within 25% four times in five, though small ones can be far off."}, "notes": ["The gradients are for atoms at rest. Vzz is the tensor's principal value of largest size. A coupling is the size of eQVzz/h, for the isotope's tabulated quadrupole moment Q (Stone, IAEA, INDC(NDS)-0833, 2021). A site's number counts its element's sites in the structure's order.", "Spin–orbit coupling is left out, which can move the gradients at and beside I. In our tests it moved some heavy elements' by next to nothing, and Bi's in Bi₂Se₃ by over half.", "Our tests had no ²H, and no ¹⁴N in a molecule. Where water or a CH₃, NH₃ or NH₄ group turns, a measured coupling is an average, and can be far smaller.", "The remaining notes are on the crystal's structure and ground state.", "The gap in r²SCAN+rVV10 is typically 20 to 30% too narrow, by our tests."], "values": {"sites": {"Cd": {"Vzz_1e21_V_per_m2": 3.1, "asymmetry": 0.39}, "C": {"Vzz_1e21_V_per_m2": 4.25, "asymmetry": 0.56}, "O": {"Vzz_1e21_V_per_m2": -11.2, "asymmetry": 0.77, "isotope": "17O", "quadrupole_coupling_size_MHz": 6.96, "highest_NQR_line_MHz": 1.91}, "N": {"Vzz_1e21_V_per_m2": -5.51, "asymmetry": 0.25, "isotope": "14N", "quadrupole_coupling_size_MHz": 2.72, "highest_NQR_line_MHz": 2.22}, "H1": {"Vzz_1e21_V_per_m2": 3.0, "asymmetry": 0.17, "isotope": "2H", "quadrupole_coupling_size_MHz": 0.207, "highest_NQR_line_MHz": 0.164}, "H2": {"Vzz_1e21_V_per_m2": 2.51, "asymmetry": 0.06, "isotope": "2H", "quadrupole_coupling_size_MHz": 0.174, "highest_NQR_line_MHz": 0.133}, "H3": {"Vzz_1e21_V_per_m2": 3.59, "asymmetry": 0.15, "isotope": "2H", "quadrupole_coupling_size_MHz": 0.248, "highest_NQR_line_MHz": 0.195}, "I": {"Vzz_1e21_V_per_m2": -22.7, "asymmetry": 0.06, "Vzz_axis": "at 89° to the line to its nearest atom, an H", "isotope": "127I", "quadrupole_coupling_size_MHz": 378, "highest_NQR_line_MHz": 113}}}, "structure": {"cell": {"a": 4.169, "b": 7.424, "c": 8.236, "alpha": 115.99, "beta": 95.72, "gamma": 95.55}, "sites": [["Cd", "1a", 0, 0, 0], ["C", "2i", 0.1669, 0.8, 0.2707], ["O", "2i", 0.0273, 0.9349, 0.2556], ["N", "2i", 0.2216, 0.7854, 0.4244], ["H", "2i", 0.1427, 0.8819, 0.5408], ["H", "2i", 0.2556, 0.6856, 0.1536], ["H", "2i", 0.3272, 0.6688, 0.4252], ["I", "2i", 0.4227, 0.6902, 0.816]], "relaxed_in": "r²SCAN+rVV10", "starting_structure": "a calculated one from the Materials Project"}, "ground_state": {"method": "r²SCAN+rVV10", "program": "dft", "energy_above_hull_meV_per_atom": 87, "magnetic_order": "none"}, "notes_on_the_results": {"notes": ["By Löwdin's projections, I's p orbital along the axis of Vzz holds 1.95 electrons, and the two across it 1.84 each on average. These counts move charge from anions to cations, so they compare only between sites with like neighbours, and to about 0.03 electron. In our tests an imbalance of under 0.2 electron followed the gradient poorly."]}, "run_times": {"this_property": ["r²SCAN+rVV10 single point with electric field gradients (15 atoms, 200 k-points): 16 s on 16 vCPUs (AMD EPYC).", "r²SCAN+rVV10 single point (15 atoms, 200 k-points): 15 s on 16 vCPUs (AMD EPYC).", "Together these used 8.3 vCPU-minutes."]}}